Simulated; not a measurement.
{"formula": "LiGaSi", "space_group": "F-43m", "property": "Raman spectrum", "method": {"name": "harmonic modes at Γ, from force constants, Born charges and Raman tensors by perturbation theory in r²SCAN, with Placzek's formula for a powder's areas at 532 nm and 300 K, off resonance", "program": "The DFT code, with our own scripts for the modes, their symmetries and their areas", "known_error": "In our tests on 40 insulators, half of 110 measured Raman lines were met within 1.4%, and nine in ten within 7%; the line of largest area was the one that is measured strongest in 8 of 10 crystals (whose spectra we took from memory), and no efficiency was set against a measured one."}, "notes": ["Strongest means of largest area. Widths aren't calculated, and a narrow line may stand taller.", "Only a few kinds of bond are examined in naming a mode's motion, so it may also stretch others.", "The remaining notes are on the crystal's structure and ground state.", "A real form can lie above another if it is made at high pressure or temperature. DFT can also misrank two forms, as r²SCAN puts rutile above anatase, and hcp Co above bcc."], "caution": "Some of these results are doubtful; see the notes after them.", "values": {"lines_allowed_by_symmetry": 2, "strongest_line_cm-1": 326, "strongest_line_percent_of_area": 83, "strongest_line_efficiency_1e-9_per_cm_per_sr": 14000, "total_efficiency_1e-9_per_cm_per_sr": 17000, "lines": [{"frequency_cm-1": 326, "symmetry": "T2", "area_percent_of_strongest": 100, "kinetic_energy_and_motion": "Si 69%, Ga 17%; stretches Ga–Si"}, {"frequency_cm-1": 329, "symmetry": "T2", "area_percent_of_strongest": 20, "kinetic_energy_and_motion": "Li 80%, Ga 16%"}], "optical_modes_by_where_symmetry_allows_them": {"Raman and infrared": "2T2"}, "mean_electronic_permittivity": 17.37}, "structure": {"cell": {"a": 5.828}, "sites": [["Li", "4a", 0, 0, 0], ["Ga", "4c", 0.25, 0.25, 0.25], ["Si", "4b", 0.5, 0.5, 0.5]], "relaxed_in": "r²SCAN", "starting_structure": "a calculated one from the Materials Project"}, "ground_state": {"method": "r²SCAN", "program": "dft", "energy_above_hull_meV_per_atom": 44, "magnetic_order": "none"}, "notes_on_the_results": {"notes": ["With a least direct gap of only 1.76 eV in r²SCAN, the Raman strengths are rough, and in our test a gap of 1.2 eV gave ZnO the wrong strongest line. They grow fast as a gap narrows, so any error in the gap shows in them, and a laser of 2.33 eV that is near the real gap, or above it, gives other strengths, by resonance.", "Polar modes are given at their transverse frequencies, with only the Raman area that is scattered within about 15 cm⁻¹ of those. Their longitudinal and oblique waves scatter at other frequencies, up to 349 cm⁻¹, and are left out of the lines, the total and the shares.", "A separate calculation of its harmonic spectrum, by frozen waves, found no imaginary mode at its own wavevectors.", "The remaining notes are on the crystal's structure and ground state.", "Another structure of this formula, one built by analogy with a form of LiGaGe, in space group P6_3mc, lies 37 meV per atom below the crystal.", "In r²SCAN, a gap as narrow as this crystal's is often half the real one, or less."]}, "run_times": {"this_property": ["r²SCAN DFPT Γ-point phonons, permittivity and Born charges with their ground state (3 atoms, 7×7×7 k-mesh, 12×12×12 k-mesh for the density and further k-points of its own for the field's response): 52 s on 4 vCPUs (Intel Xeon).", "r²SCAN DFPT Raman tensors and χ⁽²⁾ with their ground state (3 atoms, 6×6×6 k-mesh, 16×16×16 k-mesh for the density and further k-points of its own for the field's response): 86 s on 16 vCPUs (Intel Xeon).", "Together these used 26 vCPU-minutes."]}}